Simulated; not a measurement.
{"formula": "Rb2SrUSe4", "space_group": "P2/m", "property": "orbital make-up of the electronic states", "method": {"name": "r²SCAN+rVV10, with Löwdin's projections of the states", "program": "our DFT code", "known_error": "In our tests on 61 crystals, our DFT code and VASP agreed within 0.05 eV on a centre and 1 point on a share nine times in ten, but another choice of orbitals often changes a share by 10 to 60% of itself, and typically moves a centre by 0.1 eV, or by 0.3 for an early metal's d and 0.7 for a metal's p."}, "notes": ["Our DFT code projects the states on free atoms' orbitals, made orthogonal by Löwdin's method, and our own script averages over energy, so counts and shares are approximate.", "A shell's centre is the mean energy of the middle 80% of its filled states, over all its element's atoms, and its marks are the means around their 10% and 90% points. Its count includes its share of the bonds, so a formally empty shell has one too.", "Energies are from the valence-band top, and states are counted down to −12 eV, or −17 for Rb 4p, U 6d and Se 4p. A shell may have gaps between its marks, so its centre is a mean and needn't be a level. Weight in a distant band can pull a mark far out, and the centre too.", "In reality the 5f states of U are much changed by spin–orbit coupling and by correlation, which are left out, so their figures are only a rough guide.", "The shares of the highest filled and the lowest empty state are means over any states that are degenerate with them. Those within 0.3 eV can differ, since a flatter band nearby can outweigh that state.", "The rest of the states lies in shells that aren't named, such as most elements' outer s, or in no orbital, as between the atoms. Most metals' empty p shells aren't projected on, so their neighbours' counts and shares take in part of that weight.", "The empty d shell of Sr is projected on for the shares, and not for the counts.", "The d shells of Sr and U are wide enough to take in part of the neighbours' states, so their weight in the filled states can be too high.", "These states are calculated without spin–orbit coupling, which would split Rb 4p and Se 4p.", "The remaining notes are on the crystal's structure and ground state.", "A partly filled 5f shell has several states in r²SCAN, and a calculation can end in one that is up to 0.1 eV per atom above the lowest, with another gap and another ranking of the magnetic orders.", "The ground state's moments on uranium are the spins alone, without the orbital moments that spin–orbit coupling brings. The real moments on uranium, and their order, may be quite different, or they may vanish.", "r²SCAN puts the filled 5f levels of uranium too high and the empty ones too low, so the real gap may be much wider than r²SCAN's.", "r²SCAN+rVV10 can choose the wrong magnetic order, or give one to a crystal that really has none."], "caution": "The crystal's structure or ground state is in some doubt; see the notes after the results.", "structure": {"cell": {"a": 7.584, "b": 4.382, "c": 8.243, "beta": 107.61}, "sites": [["Rb", "1a", 0, 0, 0], ["Rb", "1e", 0.5, 0.5, 0], ["Sr", "1f", 0, 0.5, 0.5], ["U", "1g", 0.5, 0, 0.5], ["Se", "2m", 0.2611, 0, 0.7023], ["Se", "2n", 0.2851, 0.5, 0.3007]], "relaxed_in": "r²SCAN+rVV10", "starting_structure": "a calculated one from the Alexandria database"}, "values": {"filled_shells": {"Rb 4p": {"electrons_per_atom": 6.0, "centre_eV": -11.35, "lower_mark_eV": -12.0, "upper_mark_eV": -10.9}, "U 6d": {"electrons_per_atom": 2.3, "centre_eV": null, "lower_mark_eV": null, "upper_mark_eV": -2.1}, "U 5f": {"electrons_per_atom": 2.9, "centre_eV": -0.88, "lower_mark_eV": -2.1, "upper_mark_eV": -0.2}, "Se 4p": {"electrons_per_atom": 4.9, "centre_eV": -2.24, "lower_mark_eV": -3.3, "upper_mark_eV": -1.5}}, "shares_within_0.3_eV_of_the_valence_band_top_percent": {"U 5f": 80, "Se 4p": 15, "U 6d": 3, "the rest": 2}, "shares_within_0.3_eV_of_the_conduction_band_bottom_percent": {"U 5f": 79, "Se 4p": 13, "Sr 4d": 3, "the rest": 4}, "shares_of_the_highest_filled_state_percent": {"U 5f": 78, "Se 4p": 22, "the rest": 1}, "shares_of_the_lowest_empty_state_percent": {"U 5f": 82, "Se 4p": 9, "Sr 4d": 7, "the rest": 2}, "other_spins_edge_below_the_valence_band_top_eV": 1.04, "other_spins_edge_above_the_conduction_band_bottom_eV": 0.97, "top_and_bottom_have_opposite_spins": false}, "ground_state": {"method": "r²SCAN+rVV10", "program": "our DFT code", "energy_above_hull_meV_per_atom": 0, "magnetic_order": "ferromagnetic", "kind_of_order_is_decided_in_this_method": false}, "notes_on_the_results": {"notes": ["Part of U 6d lies far down, among the s bands, which pull its lower mark down to −12.5 eV, and can pull its centre too, which comes out at −4.01 eV, so neither is given as a value.", "The highest energy at which Rb 4p holds most of the states is −10.70 eV, and the next band begins 6.75 eV above that.", "The remaining notes are on the crystal's structure and ground state.", "The magnetic order is undecided, since the lowest states are too close to rank with confidence."]}, "run_times": {"this_property": ["Our DFT code, r²SCAN+rVV10 single point with density of states, 4 runs (8 atoms, 728-point k-mesh for the density of states, spin-polarised): from 75 s (112 k-points) to 8.2 min (360 k-points) on 16 vCPUs (Intel Xeon), summing to 19 min.", "Of these, the runs added for the analysis of the shells (methods run: r²SCAN+rVV10) used 2.7 vCPU-hours.", "Of these, the runs added for the analysis of the band edges (methods run: r²SCAN+rVV10) used 2.3 vCPU-hours.", "A calculation may also rest on runs that weren't added for it."]}}